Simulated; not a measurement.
{"formula": "Ag2CuAsO4", "space_group": "P1", "property": "point defect", "of": {"defect": "Ag on Cu's site"}, "method": {"name": "HSE06 supercell at one k-point, with the atoms held where r²SCAN left them after a search in PBEsol, and corrected for its size", "program": "VASP 6.6.1, with our DFT code for the band gap and the permittivities, and pydefect 0.10.1 for the correction", "known_error": "This sort of defect wasn't checked systematically, but donors' levels deeper than 0.1 eV were 0.3 eV from measured ones on average, and anion vacancies' 0.5 eV."}, "notes": ["Charges from +2 to −2 were calculated, in a supercell of 64 atoms whose images lie 10.1 Å apart. There, at one mean-value k-point, away from Γ, VASP relaxed 15 defect structures with PBEsol, and then, with r²SCAN, the best at each charge that the defect held. A relaxation stops, often at its first step in the second functional, once it is predicted to gain under 4 meV more in the first or 8 meV in the second, and that gain is counted. One that runs out of steps may have up to 50 meV left. The size correction (after Kumagai and Oba) uses a static permittivity of 10.7 to 12.7 by axis.", "VASP then ran HSE06 on one of the defect's structures and on the perfect cell, with the atoms held. Those are the states that were stable in r²SCAN or might become so, with any other spin that lay lowest in PBEsol but that neither of the two could hold, and the hybrid hasn't tested any other charge. The valence-band top is the perfect cell's highest level, moved by r²SCAN's step from its k-point to the true top, and the gap of 1.1 eV is HSE06's by our DFT code.", "Where Ag has a partly filled d or f shell, its levels are less sure, since its structures and spins come from semilocal functionals, and a hybrid too can misplace such a shell.", "An electron that might trap itself beside it wasn't sought. Only the nearest neighbours are listed, so longer bonds may be left out.", "The remaining notes are on the crystal's structure and ground state.", "r²SCAN binds monovalent Cu in oxides too weakly against divalent Cu and the metal, by about 0.1 eV for each Cu atom in our test against measurement. So it makes Cu₂O unstable against CuO and Cu, though the real one is stable.", "r²SCAN puts Cu's and Ag's filled d levels too high, so such a compound's gap is typically 0.8 to 1.5 eV too narrow, and can close."], "structure": {"cell": {"a": 4.998, "b": 5.058, "c": 5.294, "alpha": 63.7, "beta": 64.95, "gamma": 85.22}, "sites": [["Ag", "1a", 0, 0, 0], ["Ag", "1a", 0.1661, 0.7502, 0.5344], ["Cu", "1a", 0.3814, 0.6061, 0.9755], ["As", "1a", 0.7407, 0.3126, 0.4837], ["O", "1a", 0.0924, 0.2628, 0.2618], ["O", "1a", 0.5272, 0.9908, 0.6308], ["O", "1a", 0.6147, 0.5976, 0.2576], ["O", "1a", 0.753, 0.3794, 0.7667]], "relaxed_in": "r²SCAN", "starting_structure": "a calculated one from the Alexandria database"}, "values": {"host_band_gap_eV": 1.1, "stable_charges": [0], "transition_levels": []}, "ground_state": {"method": "r²SCAN", "program": "our DFT code", "energy_above_hull_meV_per_atom": 71, "magnetic_order": "none"}, "notes_on_the_results": {"notes": ["The defect is neutral at every Fermi level, with no level found in the gap. No positive state was found to be stable in the gap. No negative state was found to be stable in the gap.", "Counting from the valence-band top, the study from r²SCAN's energies, in the same gap, has no level in the gap.", "At a charge of 0, it has 4 O at 2.17 to 2.37 Å, where Cu had 4 O at 1.90 to 2.24 Å."]}, "run_times": {"this_property": ["Our DFT code, r²SCAN single point (8 atoms, 100 k-points): 7 s on 4 vCPUs (Intel Xeon 6975P-C).", "Our DFT code, HSE06 single point with band energies (8 atoms, 150 k-points, bands at 2 k-points): 2.1 min on 16 vCPUs (AMD EPYC).", "Our DFT code, r²SCAN single point with band energies (8 atoms, 180 k-points, bands at 4 k-points): 24 s on 4 vCPUs (Intel Xeon 6975P-C).", "Our DFT code, r²SCAN DFPT Γ-point phonons, permittivity and Born charges with their ground state (8 atoms, 216 k-points, further k-points of its own for the field's response): 1.9 min on 16 vCPUs (AMD EPYC).", "pydefect, finite-size charge corrections, 12 runs: 2 to 3 s each on 4 vCPUs (AMD EPYC), summing to 26 s.", "Its runs, timed or not, include those on the perfect crystal, and the semilocal search for the defect's structures."]}}